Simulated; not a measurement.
{"formula": "Na3SbSe4", "space_group": "I-43m", "property": "electronic permittivity and Born charges", "method": {"name": "HSE06 perturbation theory, with the ions held, on the structure from r²SCAN+rVV10", "program": "dft", "known_error": "In our tests of HSE06 on 19 crystals without moments, the electronic permittivity was typically 2% from the measured one, and at worst 35% too low."}, "notes": ["The indices and the reflectance, at normal incidence, hold well below the gap and above the vibrations, and the polarisability is by Clausius and Mossotti's relation.", "Tensors have x along a and y in the plane of a and b, and a Born tensor is that of the atom at its site's listed position, with a row for each direction of the field.", "The structure's stability wasn't tested in HSE06.", "The values leave out spin–orbit coupling.", "The remaining notes are on the crystal's structure and ground state.", "The gap in r²SCAN+rVV10 is typically 20 to 30% too narrow, by our tests."], "caution": "Some of these results are doubtful; see the notes after them.", "structure": {"cell": {"a": 7.425}, "sites": [["Na", "6b", 0, 0.5, 0.5], ["Sb", "2a", 0, 0, 0], ["Se", "8c", 0.1936, 0.1936, 0.1936]], "relaxed_in": "r²SCAN+rVV10", "starting_structure": "a measured one from the Crystallography Open Database"}, "values": {"electronic_permittivity": 5.27, "refractive_index": 2.3, "principal_refractive_indices": [2.296, 2.296, 2.296], "birefringence": 0.0, "reflectance_below_the_gap": 0.155, "electronic_polarisability_Å3_per_formula_unit": 28.7, "electronic_permittivity_tensor": [[5.27, 0, 0], [0, 5.27, 0], [0, 0, 5.27]], "born_charges_e": [{"site": "Na", "mean": 1.29, "tensor": [[1.53, 0, 0], [0, 1.17, 0], [0, 0, 1.17]]}, {"site": "Sb", "mean": 2.79}, {"site": "Se", "mean": -1.67, "tensor": [[-1.67, -0.1, -0.1], [-0.1, -1.67, -0.1], [-0.1, -0.1, -1.67]]}]}, "ground_state": {"method": "r²SCAN+rVV10", "program": "dft", "energy_above_hull_meV_per_atom": 0, "magnetic_order": "none"}, "notes_on_the_results": {"notes": ["Where the gap without exact exchange is narrow or closed, as it is here, HSE06's electronic permittivity can be far off."]}, "run_times": {"this_property": ["HSE06 single point (8 atoms, 32 k-points): 14 s on 16 vCPUs (AMD EPYC).", "HSE06 DFPT permittivity and Born charges with their ground state (8 atoms, 32 k-points, further k-points of its own for the field's response): 67 s on 16 vCPUs (AMD EPYC).", "Together these used 22 vCPU-minutes."]}}